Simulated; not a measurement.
{"formula": "RbBiZnS3", "space_group": "P2_1/m", "property": "spin–orbit splittings at the band edges", "method": {"name": "r²SCAN with spin–orbit coupling", "program": "dft", "known_error": "In our tests on 11 semiconductors with no atom heavier than tellurium, r²SCAN's split-off energies were typically 5% under the measured ones (in Carrier and Wei, arXiv:cond-mat/0403409), while its gaps are usually too narrow, and its spin splittings have had only one test against measurement (Sakano et al., arXiv:1205.3005)."}, "notes": ["The bands, and so the gap, were made self-consistent with spin–orbit coupling, with no atom moved.", "The crystal has an inversion, which with time reversal keeps every level twofold, so no band's spins are split.", "Coordinates of k are in the reciprocal axes of the conventional cell.", "The remaining notes are on the crystal's structure and ground state.", "Without spin–orbit coupling, the gap in r²SCAN+rVV10 of a compound of Pb, Bi or Po can be far wider than the real one, as it is in PbTe and Bi₂Te₃.", "With spin–orbit coupling a gap in r²SCAN+rVV10 is usually too narrow, so it needn't be nearer the real one than the gap without."], "values": {"r²SCAN_gap_without_the_coupling_eV": 2.32, "r²SCAN_gap_with_the_coupling_eV": 1.69, "valence_top_at": "near k = (0, 0.17, 0.5)", "conduction_bottom_at": "zone-boundary point k = (0.5, 0, −0.5)", "valence_spin_splitting_meV": 0, "valence_spin_splitting_coefficient_α_eV_Å": 0, "conduction_spin_splitting_meV": 0, "conduction_spin_splitting_coefficient_α_eV_Å": 0}, "structure": {"cell": {"a": 9.222, "b": 4.018, "c": 9.409, "beta": 105.1}, "sites": [["Rb", "2e", 0.1822, 0.25, 0.2271], ["Bi", "2e", 0.6572, 0.25, 0.1397], ["Zn", "2e", 0.0871, 0.25, 0.6056], ["S", "2e", 0.1316, 0.25, 0.8596], ["S", "2e", 0.5624, 0.25, 0.8531], ["S", "2e", 0.8244, 0.25, 0.4817]], "relaxed_in": "r²SCAN+rVV10", "starting_structure": "a calculated one from the Alexandria database"}, "ground_state": {"method": "r²SCAN+rVV10", "program": "dft", "energy_above_hull_meV_per_atom": 37, "magnetic_order": "none"}, "notes_on_the_results": {"notes": ["Without the coupling, the conduction edge at the zone-boundary point k = (0.5, 0, −0.5) has three levels within 824 meV. With it, the second pair of levels there lies 997 meV higher than the first, and the third 1.40 eV higher. The closest fit to one threefold level has a split-off energy of 988 meV. That doesn't count as a value, since levels so far apart may be unrelated, and fit by chance.", "Without the coupling, the valence edge isn't a threefold level that lies clear of the other bands, so it gets no split-off energy."]}, "run_times": {"this_property": ["r²SCAN single point, 2 runs (12 atoms): 17 s (24 k-points) and 22 s (120 k-points) on 4 vCPUs (Intel Xeon).", "r²SCAN single point with band energies, 2 runs (12 atoms, 24 k-points): 5 s (bands at 61 k-points) and 16 s (bands at 85 k-points) on 16 vCPUs (AMD EPYC).", "r²SCAN single point with band energies (12 atoms, 24 k-points, bands at 8 k-points): 10 s on 4 vCPUs (Intel Xeon).", "r²SCAN+SOC single point with band energies (12 atoms, 24 k-points, with a search for the band edges over many further k-points): 15 s on 16 vCPUs (Intel Xeon).", "Together these used 13 vCPU-minutes."]}}